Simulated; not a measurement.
{"formula": "In7SnBi5", "space_group": "Cm", "property": "orbital make-up of the electronic states", "method": {"name": "r²SCAN+rVV10, with Löwdin's projections of the states", "program": "our DFT code", "known_error": "In our tests on 61 crystals, our DFT code and VASP agreed within 0.05 eV on a centre and 1 point on a share nine times in ten, but another choice of orbitals often changes a share by 10 to 60% of itself, and typically moves a centre by 0.1 eV, or by 0.3 for an early metal's d and 0.7 for a metal's p."}, "notes": ["Our DFT code projects the states on free atoms' orbitals, made orthogonal by Löwdin's method, and our own script averages over energy, so counts and shares are approximate.", "A shell's centre is the mean energy of the middle 80% of its filled states, over all its element's atoms, and its marks are the means around their 10% and 90% points. Its count includes its share of the bonds, so a formally empty shell has one too.", "Energies are from the Fermi level, and states are counted down to −17 eV. A shell may have gaps between its marks, so its centre is a mean and needn't be a level. Weight in a distant band can pull a mark far out, and the centre too.", "Densities of states are of both spins, and are converged to about 5%, except beside narrow peaks and in dips. Those at the Fermi level are averaged over about 0.1 eV, so beside a steep edge they take in its tail.", "The rest of the states lies in shells that aren't named, such as most elements' outer s, or in no orbital, as between the atoms.", "These states are calculated without spin–orbit coupling, which would split Bi 6p, In 5p and Sn 5p."], "caution": "The crystal's structure or ground state is in some doubt; see the notes after the results.", "values": {"filled_shells": {"In 5s": {"electrons_per_atom": 1.3, "centre_eV": -5.0, "lower_mark_eV": -8.3, "upper_mark_eV": -1.3}, "In 5p": {"electrons_per_atom": 1.8, "centre_eV": null, "lower_mark_eV": null, "upper_mark_eV": -0.5}, "Sn 5s": {"electrons_per_atom": 1.7, "centre_eV": -6.6, "lower_mark_eV": -9.1, "upper_mark_eV": -1.9}, "Sn 5p": {"electrons_per_atom": 2.4, "centre_eV": -2.59, "lower_mark_eV": null, "upper_mark_eV": -0.6}, "Bi 6s": {"electrons_per_atom": 1.8, "centre_eV": -10.8, "lower_mark_eV": -12.4, "upper_mark_eV": -5.4}, "Bi 6p": {"electrons_per_atom": 3.1, "centre_eV": -2.71, "lower_mark_eV": -6.6, "upper_mark_eV": -0.7}}, "states_at_the_fermi_level_per_eV_per_atom": 0.44, "mean_states_per_eV_per_atom_in_ranges_from_the_fermi_level": {"−1.5 to 0 eV": 0.5, "−0.3 to 0 eV": 0.45, "0 to 0.3 eV": 0.45, "0 to 1.5 eV": 0.48}, "shares_at_the_fermi_level_percent": {"In 5p": 38, "Bi 6p": 36, "In 5s": 12, "Sn 5p": 6, "Bi 6s": 4, "Sn 5s": 2, "the rest": 2}, "states_at_the_fermi_level_per_eV_per_atom_of_its_element": {"In 5s": 0.096, "In 5p": 0.31, "Sn 5s": 0.097, "Sn 5p": 0.34, "Bi 6s": 0.046, "Bi 6p": 0.41}}, "structure": {"cell": {"a": 13.604, "b": 12.208, "c": 4.67, "beta": 96.76}, "sites": [["In", "2a", 0, 0, 0], ["In", "2a", 0.13, 0, 0.5405], ["In", "2a", 0.4145, 0, 0.8277], ["In", "4b", 0.1743, 0.2317, 0.7591], ["In", "4b", 0.2924, 0.1244, 0.2554], ["Sn", "2a", 0.7912, 0, 0.1758], ["Bi", "2a", 0.6176, 0, 0.5822], ["Bi", "4b", 0.0273, 0.2978, 0.2099], ["Bi", "4b", 0.3776, 0.3244, 0.6013]], "relaxed_in": "r²SCAN+rVV10", "starting_structure": "a calculated one from the Alexandria database"}, "ground_state": {"method": "r²SCAN+rVV10", "program": "our DFT code", "energy_above_hull_meV_per_atom": 91, "magnetic_order": "none"}, "notes_on_the_results": {"notes": ["Part of In 5p lies far down, among the s bands, which pull its lower mark down to −9.7 eV, and can pull its centre too, which comes out at −3.47 eV, so neither is given as a value.", "Part of Sn 5p lies far down, among the s bands, which pull its lower mark down to −8.3 eV, so that isn't given as a value.", "Within 1.5 eV of the Fermi level the density of states, per eV and atom and averaged over about 0.1 eV, is highest (0.57) at −1.05 eV. Within 1.5 eV of the Fermi level it is lowest (0.42) at +0.70 eV.", "The remaining notes are on the crystal's structure and ground state.", "The crystal's relaxation moved far from the starting structure."]}, "run_times": {"this_property": ["Our DFT code, r²SCAN+rVV10 single point with density of states (13 atoms, 128 k-points, 896-point k-mesh for the density of states): 3.8 min on 16 vCPUs (Intel Xeon)."]}}